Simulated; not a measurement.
{"formula": "SrSnCl4", "space_group": "I-4m2", "property": "Bader charges", "method": {"name": "r²SCAN+rVV10, with Bader's analysis of the density", "program": "our DFT code", "known_error": "In our tests on over 100 crystals, our DFT code's and VASP's mean charges of an element differed by 0.01 e in the median, and by about 0.3 e at most, in perchlorates, where our DFT code's match a calculation with all the electrons."}, "notes": ["A Bader charge is not an oxidation state: in a salt it's usually smaller, and in an alloy it also counts how the atoms share the space.", "Our own script averages the atoms' charges, and gives any maximum of the density on a bond between two like atoms of a non-metal or metalloid to those atoms.", "The values leave out spin–orbit coupling.", "The remaining notes are on the crystal's structure and ground state.", "The gap of a halide in r²SCAN+rVV10 is typically 25 to 35% too narrow, by our tests.", "With spin–orbit coupling a gap in r²SCAN+rVV10 is usually too narrow, so it needn't be nearer the real one than the gap without."], "values": {"mean_charges_e": {"Sr": 1.63, "Sn": 1.36, "Cl": -0.75}, "mean_basin_volumes_Å3": {"Sr": 18.9, "Sn": 22.6, "Cl": 36.2}}, "structure": {"cell": {"a": 5.652, "c": 12.87}, "sites": [["Sr", "2a", 0, 0, 0], ["Sn", "2c", 0, 0.5, 0.25], ["Cl", "4e", 0, 0, 0.226], ["Cl", "4f", 0, 0.5, 0.0304]], "relaxed_in": "r²SCAN+rVV10", "starting_structure": "a calculated one from the Alexandria database"}, "ground_state": {"method": "r²SCAN+rVV10", "program": "our DFT code", "energy_above_hull_meV_per_atom": 112, "magnetic_order": "none"}, "repeats": [{"of": "Bader's analysis", "report": ["The program critic2 divided VASP's r²SCAN+rVV10 density of our DFT code's structure among the atoms by Bader's method.", "Bader charges, in e, as each element's mean: Sr +1.63, Sn +1.36 and Cl −0.75."]}], "notes_on_the_results": {"notes": ["The basins leave out 9% of the cell, where the density is under 0.001 electrons per bohr³."]}, "run_times": {"this_property": ["Our DFT code, r²SCAN+rVV10 single point with Bader charges (6 atoms, 200 k-points): 22 s on 4 vCPUs (Intel Xeon)."]}}